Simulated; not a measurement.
{"formula": "Bi6SiTe10", "space_group": "R-3m", "property": "spin–orbit splittings at the band edges", "method": {"name": "r²SCAN with spin–orbit coupling", "program": "dft", "known_error": "In our tests on 11 semiconductors with no atom heavier than tellurium, r²SCAN's split-off energies were typically 5% under the measured ones (in Carrier and Wei, arXiv:cond-mat/0403409), while its gaps are usually too narrow, and its spin splittings have had only one test against measurement (Sakano et al., arXiv:1205.3005)."}, "notes": ["The bands, and so the gap, were made self-consistent with spin–orbit coupling, with no atom moved.", "The remaining notes are on the crystal's structure and ground state.", "Without spin–orbit coupling, the gap in r²SCAN+rVV10 of a compound of Pb, Bi or Po can be far wider than the real one, as it is in PbTe and Bi₂Te₃.", "With spin–orbit coupling a gap in r²SCAN+rVV10 is usually too narrow, so it needn't be nearer the real one than the gap without."], "structure": {"cell": {"a": 4.353, "c": 104.715}, "sites": [["Bi", "6c", 0, 0, 0.2368], ["Bi", "6c", 0, 0, 0.2984], ["Bi", "6c", 0, 0, 0.4692], ["Si", "3a", 0, 0, 0], ["Te", "6c", 0, 0, 0.0515], ["Te", "6c", 0, 0, 0.1162], ["Te", "6c", 0, 0, 0.181], ["Te", "6c", 0, 0, 0.3482], ["Te", "6c", 0, 0, 0.4133]], "relaxed_in": "r²SCAN+rVV10", "starting_structure": "a guess, made by putting other elements into another crystal's structure, and relaxing or resizing it with learned potentials"}, "values": {"r²SCAN_gap_without_the_coupling_eV": 0.76, "r²SCAN_gap_with_the_coupling_eV": 0.0}, "ground_state": {"method": "r²SCAN+rVV10", "program": "dft", "energy_above_hull_meV_per_atom": 53, "magnetic_order": "none"}, "notes_on_the_results": {"notes": ["With the coupling any gap is under 0.05 eV in this functional, so there are no band edges to tell of."]}, "run_times": {"this_property": ["r²SCAN single point, 2 runs (17 atoms): 22 s (49 k-points) and 29 s (100 k-points) on 4 vCPUs (AMD EPYC).", "r²SCAN single point with band energies (17 atoms, 49 k-points, bands at 35 k-points): 15 s on 16 vCPUs (AMD EPYC).", "r²SCAN single point with band energies (17 atoms, 49 k-points, bands at 3 k-points): 21 s on 4 vCPUs (AMD EPYC).", "r²SCAN+SOC single point with band energies (17 atoms, 49 k-points, with a search for the band edges over many further k-points): 38 s on 16 vCPUs (AMD EPYC).", "Together these used 19 vCPU-minutes."]}}